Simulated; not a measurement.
{"formula": "TiPt3Cu2", "space_group": "Cmmm", "property": "optical response and colour of a metal", "method": {"name": "r²SCAN", "program": "dft", "known_error": "In our tests on 21 metals, its reflectance near 633 nm missed the measured one by 4 percentage points in the median, but by 19 to 28 in copper, TiN and AuAl₂, and in an earlier test by 38 in VN."}, "notes": ["The spectrum is that of independent particles, without local fields or spin–orbit coupling. The free electrons' damping isn't calculated, but taken as 0.1 eV. The transitions between bands are smeared by 0.1 eV, and their lifetimes, which would smooth peaks and dips, are left out.", "A reflectance is a flat surface's at normal incidence, and the colour is that of its mirror reflection in daylight. They and ε are means over polarisations. The film is free-standing and has that mean ε, and the sunlight is AM1.5G. The sphere is far smaller than the wavelength, and a value for a range is a mean over photon energy. The dip is the lowest clear local minimum from 390 to 750 nm, and its place is only rough.", "r²SCAN puts the filled d bands of Cu too high, so any transitions from them begin too low, in a true metal by some tenths of an eV.", "The lowest plasmon is taken as the first energy at which ε₁ rises through zero with an ε₂ under 2, or under 5 if that zero is sharp."], "structure": {"cell": {"a": 3.933, "b": 11.79, "c": 3.615}, "sites": [["Ti", "2a", 0, 0, 0], ["Pt", "2c", 0.5, 0, 0.5], ["Pt", "4j", 0, 0.1666, 0.5], ["Cu", "4i", 0, 0.3339, 0]], "relaxed_in": "r²SCAN", "starting_structure": "a calculated one from the Alexandria database"}, "values": {"unscreened_plasma_energy_of_free_electrons_eV": 4.55, "least_unscreened_plasma_energy_over_polarisations_eV": 3.98, "polarisation_of_plasmon_and_onset": "along c", "lowest_plasmon_eV": null, "interband_onset_eV": null, "reflectance_percent": {"450 nm": 61, "550 nm": 62, "633 nm": 56, "650 nm": 57}, "permittivity_at_633_nm": {"ε1": 9.8, "ε2": 28}, "dip_in_reflectance": {"wavelength_nm": 630, "reflectance_percent": 56}, "interband_ε2": {"0.5 eV": 25, "0.75 eV": 23, "1 eV": 39, "1.25 eV": 34, "1.5 eV": 34, "2 eV": 29, "3 eV": 22, "5 eV": 7.0}, "colour_CIELAB": {"L*": 82, "a*": -4, "b*": -1, "C*": 4}, "sunlight_absorbed_by_an_opaque_piece_percent": 40, "daylight_through_a_10_nm_film_percent": 12, "width_of_hyperbolic_range_eV": 0.0, "absorption_of_a_small_sphere_in_water_um2_per_um3": {"400 to 700 nm": 9.1, "700 to 1350 nm": 3.5}, "mean_interband_ε2_from_800_to_2500_nm": 31}, "ground_state": {"method": "r²SCAN", "program": "dft", "energy_above_hull_meV_per_atom": 16, "magnetic_order": "none"}, "notes_on_the_results": {"notes": ["The free electrons' plasma energy is 4.55 eV (4.7 along a, 4.0 along b and 4.9 along c). The plasmon is given for light polarised along c, where the crystal conducts best. That polarisation's ε₁ first rises through zero at 0.74 eV, but with an ε₂ of 32 that is too damped to count as a plasmon. That polarisation has no plasmon up to 24 eV.", "Up to 8 eV, the mean ε₂ of the transitions between bands has local peaks of 39 at 1.0 eV and 37 at 2.2 eV. For light polarised along c, the ε₂ of the transitions between bands is already over 1 at 0.3 eV, the lowest energy that is looked at, so no onset is given.", "At 633 nm, by axis, ε is −1.6 + 25i along a, 15 + 32i along b and 16 + 27i along c. Depending on the polarisation, it reflects 58% along a, 57% along b and 54% along c, a contrast of 5 points by the unrounded values.", "The absorption of a small sphere of it in water has no strong, clear peak between 0.5 and 5 eV, but rises to 77 μm² per μm³ by 5 eV. The sphere's plasmon needs ε₁ near −3.5 and a small ε₂.", "From 1.52 eV to 2.00 eV, ε₁ is negative for one polarisation and positive for another, and that is the widest of several such stretches. But to count as hyperbolic it has to be larger in size than ε₂ in both, and no such range is 0.05 eV wide. Within that stretch it comes nearest at 1.76 eV, where ε is −6.9 + 32i along a, 15 + 37i along b and 11 + 22i along c."]}, "run_times": {"this_property": ["r²SCAN single point with independent-particle optics (6 atoms, 720 k-points, 47 empty bands): 8.7 min on 4 vCPUs (AMD EPYC)."]}}